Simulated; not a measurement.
{"formula": "Y2Cu3InGa4", "space_group": "P-4m2", "property": "Bader charges", "method": {"name": "r²SCAN, with Bader's analysis of the density", "program": "our DFT code", "known_error": "In our tests on over 100 crystals, our DFT code's and VASP's mean charges of an element differed by 0.01 e in the median, and by about 0.3 e at most, in perchlorates, where our DFT code's match a calculation with all the electrons."}, "notes": ["Sites are numbered by element in the order of the structure's list, and are given only where an element's atoms differ by 0.05 e or more.", "A Bader charge is not an oxidation state: in a salt it's usually smaller, and in an alloy it also counts how the atoms share the space.", "Our own script averages the atoms' charges, and gives any maximum of the density on a bond between two like atoms of a non-metal or metalloid to those atoms.", "Electrons between the atoms, as in an electride, count as an atom's unless the density has a maximum there."], "values": {"mean_charges_e": {"Y": 1.7, "Cu": -0.62, "In": -0.07, "Ga": -0.37}, "charges_of_unlike_sites_e": {"Cu1": -0.37, "Cu2": -0.74, "Ga1": -0.17, "Ga2": -0.17, "Ga3": -0.57}, "mean_basin_volumes_Å3": {"Y": 16.3, "Cu": 16.9, "In": 21.3, "Ga": 18.6}}, "structure": {"cell": {"a": 4.109, "c": 10.603}, "sites": [["Y", "2g", 0, 0.5, 0.2645], ["Cu", "1a", 0, 0, 0], ["Cu", "2g", 0, 0.5, 0.6255], ["In", "1b", 0.5, 0.5, 0], ["Ga", "1c", 0.5, 0.5, 0.5], ["Ga", "1d", 0, 0, 0.5], ["Ga", "2g", 0, 0.5, 0.8446]], "relaxed_in": "r²SCAN", "starting_structure": "a calculated one from the Alexandria database"}, "ground_state": {"method": "r²SCAN", "program": "our DFT code", "energy_above_hull_meV_per_atom": 22, "magnetic_order": "none"}, "run_times": {"this_property": ["Our DFT code, r²SCAN single point with Bader charges (10 atoms, 486 k-points): 47 s on 4 vCPUs (AMD EPYC)."]}}